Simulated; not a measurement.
{"formula": "C12H13NO2", "space_group": "P2_1", "property": "orbital make-up of the electronic states", "method": {"name": "r²SCAN+rVV10, with Löwdin's projections of the states", "program": "our DFT code", "known_error": "In our tests on 61 crystals, our DFT code and VASP agreed within 0.05 eV on a centre and 1 point on a share nine times in ten, but another choice of orbitals often changes a share by 10 to 60% of itself, and typically moves a centre by 0.1 eV, or by 0.3 for an early metal's d and 0.7 for a metal's p."}, "notes": ["Our DFT code projects the states on free atoms' orbitals, made orthogonal by Löwdin's method, and our own script averages over energy, so counts and shares are approximate.", "A shell's centre is the mean energy of the middle 80% of its filled states, over all its element's atoms, and its marks are the means around their 10% and 90% points. Its count includes its share of the bonds, so a formally empty shell has one too.", "Energies are from the valence-band top, and states are counted down to −12 eV. A shell may have gaps between its marks, so its centre is a mean and needn't be a level. Weight in a distant band can pull a mark far out, and the centre too.", "The shares of the highest filled and the lowest empty state are means over any states that are degenerate with them. Those within 0.3 eV can differ, since a flatter band nearby can outweigh that state.", "The rest of the states lies in shells that aren't named, such as most elements' outer s, or in no orbital, as between the atoms.", "The remaining notes are on the crystal's structure and ground state.", "In a crystal of molecules, the gap in r²SCAN+rVV10 was typically 35 to 45% narrower than by G₀W₀ in our tests."], "caution": "Some of these results are doubtful; see the notes after them.", "structure": {"cell": {"a": 7.956, "b": 5.683, "c": 11.047, "beta": 89.99}, "sites": [["C", "2a", 0.0477, 0, 0.3209], ["C", "2a", 0.0569, 0.3105, 0.8724], ["C", "2a", 0.0679, 0.4903, 0.7872], ["C", "2a", 0.1487, 0.2308, 0.3299], ["C", "2a", 0.1645, 0.3063, 0.9717], ["C", "2a", 0.1892, 0.6655, 0.8021], ["C", "2a", 0.2841, 0.4822, 0.9867], ["C", "2a", 0.2871, 0.7735, 0.4112], ["C", "2a", 0.2964, 0.6616, 0.9012], ["C", "2a", 0.3305, 0.9511, 0.2511], ["C", "2a", 0.4292, 0.1582, 0.6861], ["C", "2a", 0.4498, 0.8521, 0.35], ["H", "2a", 0.022, 0.469, 0.5954], ["H", "2a", 0.0365, 0.6734, 0.1381], ["H", "2a", 0.0828, 0.3857, 0.2967], ["H", "2a", 0.1534, 0.1667, 0.038], ["H", "2a", 0.1883, 0.2609, 0.4238], ["H", "2a", 0.2008, 0.804, 0.7351], ["H", "2a", 0.3368, 0.2245, 0.7505], ["H", "2a", 0.3545, 0.8987, 0.1575], ["H", "2a", 0.3647, 0.4803, 0.0658], ["H", "2a", 0.362, 0.0913, 0.6071], ["H", "2a", 0.3893, 0.7996, 0.9119], ["H", "2a", 0.4865, 0.4929, 0.6002], ["H", "2a", 0.4962, 0.0098, 0.7265], ["O", "2a", 0.2469, 0.6927, 0.5083], ["O", "2a", 0.2928, 0.1947, 0.2534], ["N", "2a", 0.1876, 0.8345, 0.3118]], "relaxed_in": "r²SCAN+rVV10", "starting_structure": "a measured one from the Crystallography Open Database"}, "values": {"filled_shells": {"C 2p": {"electrons_per_atom": 2.8, "centre_eV": -4.44, "lower_mark_eV": -8.9, "upper_mark_eV": -0.8}, "H 1s": {"electrons_per_atom": 0.7, "centre_eV": -5.1, "lower_mark_eV": -9.8, "upper_mark_eV": -2.2}, "O 2p": {"electrons_per_atom": 4.6, "centre_eV": -3.41, "lower_mark_eV": -7.4, "upper_mark_eV": -0.3}, "N 2p": {"electrons_per_atom": 3.6, "centre_eV": -4.45, "lower_mark_eV": -10.3, "upper_mark_eV": -0.4}}, "shares_within_0.3_eV_of_the_valence_band_top_percent": {"C 2p": 55, "O 2p": 31, "N 2p": 7, "H 1s": 5, "the rest": 2}, "shares_within_0.3_eV_of_the_conduction_band_bottom_percent": {"C 2p": 75, "O 2p": 8, "H 1s": 4, "N 2p": 3, "the rest": 10}, "shares_of_the_highest_filled_state_percent": {"C 2p": 58, "O 2p": 28, "N 2p": 8, "H 1s": 3, "the rest": 2}, "shares_of_the_lowest_empty_state_percent": {"C 2p": 87, "H 1s": 2, "the rest": 10}}, "ground_state": {"method": "r²SCAN+rVV10", "program": "our DFT code", "energy_above_hull_meV_per_atom": 213, "magnetic_order": "none"}, "notes_on_the_results": {"notes": ["What a shell has below the lowest energy that is counted, as in the 2s bands of N, O and F, is left out, so its count can be short. That limit may run through a band here, so the marks and centres of N 2p may depend on it."]}, "run_times": {"this_property": ["Our DFT code, r²SCAN+rVV10 single point with density of states (56 atoms, 60 k-points, 350-point k-mesh for the density of states): 1.9 min on 16 vCPUs (AMD EPYC)."]}}